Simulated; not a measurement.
{"formula": "Cu2PuS3", "space_group": "P2_1/m", "property": "relaxed structure and formation energy", "method": {"name": "r²SCAN+rVV10", "program": "dft", "known_error": "On compounds of Pa to Cm in our tests, with or without rVV10, it missed over 50 measured formation enthalpies by 0.07 to 0.08 eV per atom and 147 volumes by 2.2% on average."}, "notes": ["A learned potential took the relaxation's first steps, and DFT finished it. No distortion of lower symmetry was looked for, except any that an order of spins or orbitals brings, so the crystal may be unstable against one.", "The values with spin–orbit coupling rest on a further run, with no atom moved and the spins started along c. All the others leave it out. With Pa to Cm we haven't tested the coupling's effect on the formation energy against measurement, and it can differ much between functionals and between programs.", "The hull is built from a list of measured and predicted phases of these elements, in the same method. Most of those were relaxed by a learned potential and then loosely by DFT, which in a few left the potential's cell as it was.", "In our tests the cohesive energies of 22 transition metals missed by 0.4 eV per atom on average, and a compound carries its elements' errors in proportion.", "In our tests the cohesive energies of Th to Cm missed by up to 1 eV per atom.", "The density takes Pu's mass number as 244.", "The states at the Fermi level are averaged over about 0.1 eV.", "A label such as Cu1 counts that element's sites, in the structure's order.", "Our list of phases has no other structure of this formula, so none was compared.", "A partly filled 5f shell has several states in r²SCAN, and a calculation can end in one that is up to 0.1 eV per atom above the lowest, with another gap and another ranking of the magnetic orders.", "The moments on plutonium are the spins alone, without the orbital moment, which opposes the spin and is usually as large or larger. The real moments on plutonium, and their order, may be quite different, or they may vanish. With five 5f electrons plutonium's real moment is about 1 μB at most, and with six it is zero, so a larger spin here doesn't mean a larger real moment.", "Plutonium has no stable isotope, so this crystal is radioactive.", "r²SCAN puts the filled 5f levels of plutonium too high and the empty ones too low, which can close a gap, and then makes its magnetic order unreliable.", "r²SCAN+rVV10 can give a metal moments that are too large, or that the real one lacks, and can choose the wrong order."], "caution": "Some of these results are doubtful; see the notes after them.", "structure": {"cell": {"a": 6.401, "b": 3.857, "c": 9.376, "beta": 97.53}, "sites": [["Cu", "2e", 0.1037, 0.25, 0.0759], ["Cu", "2e", 0.7449, 0.25, 0.3344], ["Pu", "2e", 0.6646, 0.25, 0.6757], ["S", "2e", 0.0406, 0.25, 0.8294], ["S", "2e", 0.2562, 0.25, 0.5251], ["S", "2e", 0.4593, 0.25, 0.1602]], "relaxed_in": "r²SCAN+rVV10", "before_relaxation": {"source": "a calculated one from the Alexandria database", "space_group": "P2_1/m", "cell": {"a": 6.648, "b": 3.869, "c": 9.395, "beta": 98.8}, "sites": [["Cu", "2e", 0.1, 0.25, 0.0789], ["Cu", "2e", 0.7243, 0.25, 0.3387], ["Pu", "2e", 0.6622, 0.25, 0.6746], ["S", "2e", 0.0328, 0.25, 0.8275], ["S", "2e", 0.2666, 0.25, 0.5237], ["S", "2e", 0.4502, 0.25, 0.1604]]}}, "values": {"formation_energy_eV_per_atom": -0.964, "energy_above_hull_meV_per_atom": 110, "cohesive_energy_eV_per_atom": 4.5, "band_gap_eV": 0.0, "states_at_fermi_level_per_eV_per_atom": 0.31, "unenhanced_sommerfeld_coefficient_mJ_per_K2_per_mol_of_atoms": 0.73, "density_g_per_cm3": 6.76, "volume_Å3_per_atom": 19.12, "magnetic_order": "ferromagnetic", "kind_of_order_is_decided_in_this_method": false, "net_moment_μB_per_formula_unit": 4.0, "formation_energy_with_spin_orbit_eV_per_atom": -0.971, "band_gap_with_spin_orbit_eV": 0.0, "states_at_fermi_level_with_spin_orbit_per_eV_per_atom": 0.28, "dimensions_of_bonding": 3, "is_polar": false, "nearest_neighbours_Å": {"Cu–S": 2.29, "Pu–S": 2.64}, "neighbours": {"Cu1": "4 S (1 at 2.29, 1 at 2.31 and 2 at 2.36 Å), 2 Cu at 2.65 Å and 2 Pu at 3.23 Å [CuS₄ tetrahedron]", "Cu2": "5 S (1 at 2.29, 2 at 2.34 and 2 at 2.92 Å) and 3 Pu (2 at 3.25 and 1 at 3.31 Å)", "Pu": "6 S at 2.64 to 2.80 Å and 5 Cu (2 at 3.23, 2 at 3.25 and 1 at 3.31 Å) [PuS₆ octahedron, angles 84 to 98°]", "S1": "5 Cu (1 at 2.29, 2 at 2.36 and 2 at 2.92 Å) and 1 Pu at 2.64 Å", "S2": "2 Cu at 2.34 Å (111° apart) and 3 Pu (2 at 2.79 and 1 at 2.80 Å)", "S3": "2 Cu at 2.29 and 2.31 Å (155° apart) and 2 Pu at 2.65 Å"}, "shortest_distances_of_other_pairs_Å": {"Pu–Pu": 3.86}, "lowest_mixture_of_other_formulas": [{"formula": "CuPuS2", "space_group": "P2_1/c", "share_of_atoms": 0.667, "formation_energy_eV_per_atom": -1.466, "structure_is_by_analogy": true}, {"formula": "CuS", "space_group": "R-3m", "share_of_atoms": 0.333, "formation_energy_eV_per_atom": -0.291, "structure_is_from": "our own calculations"}], "energy_above_that_mixture_meV_per_atom": 110}, "notes_on_the_results": {"notes": ["Through its 4 S, Cu1 shares edges with 3 Cu and 2 Pu, and corners with 7 Cu (Cu–S–Cu 110 to 166°) and 1 Pu. Through its 5 S, Cu2 shares edges with 3 Cu and 3 Pu, and corners with 5 Cu (Cu–S–Cu 120 to 166°) and 4 Pu. Through its 6 S, Pu shares edges with 5 Cu and 4 Pu, and corners with 5 Cu.", "The strongest bonds, judged by their lengths, form a three-dimensional network, which would be layers without the Cu–S bonds of 2.92 Å or more.", "The formation energy is relative to fcc Cu, distorted δ-Pu (not its usual form, antiferromagnetic in r²SCAN+rVV10, unlike the real metal) and orthorhombic S₈.", "The CuS in the mixture lies 8 meV per atom below a measured form, which is in space group P6_3/mmc (COD 9009723).", "The magnetic order is undecided, since the lowest states are too close to rank with confidence."]}, "run_times": {"relaxation_and_ground_state": ["The learned potential PET-OMat, first guess at the structure, which DFT may not use (12 atoms): 9 s on 4 vCPUs (AMD EPYC).", "r²SCAN+rVV10 single point (12 atoms, 48 k-points, spin-polarised): 3.5 min on 4 vCPUs (Intel Xeon).", "r²SCAN+rVV10 single point, 14 runs (spin-polarised): from 63 s (12 atoms, 192 k-points, light settings) to 2.5 h (48 atoms, 108 k-points) on 16 vCPUs (Intel Xeon), summing to 3.0 h.", "r²SCAN+rVV10 relaxation, 4 runs (spin-polarised): from 4.5 min (12 atoms, 396 k-points, 2 steps) to 9.9 min (24 atoms, 216 k-points, 4 steps) on 16 vCPUs (Intel Xeon), summing to 29 min.", "r²SCAN+rVV10 relaxation, with its SCF unconverged, 2 runs (48 atoms, 48 k-points, spin-polarised): 16 to 67 min each on 16 vCPUs (Intel Xeon).", "r²SCAN+rVV10 relaxation, out of memory (48 atoms, 48 k-points, spin-polarised): 4 s on 32 vCPUs (Intel Xeon).", "r²SCAN+rVV10 single point, with its SCF unconverged (48 atoms, 108 k-points, spin-polarised): 4.3 h on 16 vCPUs (Intel Xeon).", "r²SCAN+rVV10 single point, out of memory (48 atoms, 108 k-points, spin-polarised): 3 s on 32 vCPUs (Intel Xeon).", "r²SCAN+rVV10 single point with band energies, 2 runs (12 atoms, 432 k-points, spin-polarised): 2.5 min (bands at 29 k-points) and 3.0 min (bands at 276 k-points) on 16 vCPUs (Intel Xeon).", "r²SCAN+rVV10 single point with density of states (12 atoms, 80 k-points, 640-point k-mesh for the density of states, spin-polarised): 81 s on 16 vCPUs (Intel Xeon).", "r²SCAN+rVV10+SOC single point with density of states (12 atoms, 80 k-points, 640-point k-mesh for the density of states): 7.1 min on 16 vCPUs (Intel Xeon).", "Together these used 150 vCPU-hours."]}}